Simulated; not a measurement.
{"formula": "SrGeO3", "space_group": "Pm-3m", "property": "phonon spectrum", "method": {"name": "harmonic phonons by finite displacements in r²SCAN", "program": "The DFT code for the forces and phonopy 4.13 for the interpolation, with our own scripts for the force constants and sums", "known_error": "In our tests of r²SCAN on insulators without moments, the highest optical frequency at Γ, without any longitudinal shift, was typically 1.3% from the measured one (91 crystals) and the entropy at 298 K 1.2% (62), with nine in ten within about 6 and 4%, but one soft polar mode was 30% too low."}, "notes": ["The force constants are from frozen waves at 6 distinct wavevectors, on a superlattice that is at least 13 Å across.", "The LO–TO splitting is from Born charges and ε∞ found by perturbation theory with r²SCAN.", "The optical frequencies at Γ are without the shift of the longitudinal modes.", "The sums over the modes are given whether or not the crystal survives to each temperature, and leave out anharmonicity and thermal expansion.", "An instability between the calculated wavevectors could be missed, as could a weak one to a uniform strain.", "The Debye temperature is that of a Debye spectrum with the same mean frequency, and can lie far from the usual one, which rests on the sound waves.", "The dispersion's lines are in the reciprocal axes of the conventional cell, and run from Γ up to the wave that doubles the primitive cell. A point with * is interpolated, which is least sure for the lowest branches, and can make a real mode imaginary. At ζ = 0 the longitudinal modes have their shift for that direction.", "The remaining notes are on the crystal's structure and ground state.", "The measured crystal that matches it was made under high pressure, and may be only metastable at normal pressure.", "A real form can lie above another if it is made at high pressure or temperature. DFT can also misrank two forms, as r²SCAN puts rutile above anatase, and hcp Co above bcc."], "caution": "The crystal's structure or ground state is in some doubt; see the notes after the results.", "structure": {"cell": {"a": 3.803}, "sites": [["Sr", "1a", 0, 0, 0], ["Ge", "1b", 0.5, 0.5, 0.5], ["O", "3c", 0, 0.5, 0.5]], "relaxed_in": "r²SCAN", "starting_structure": "a measured one from the Crystallography Open Database"}, "values": {"has_imaginary_modes": false, "highest_frequency_cm-1": 814, "optical_frequencies_at_gamma_cm-1": [181, 181, 181, 273, 273, 273, 294, 294, 294, 616, 616, 616], "highest_longitudinal_frequency_at_gamma_cm-1": 746, "frequencies_at_zone_boundary_cm-1": {"R": [41, 41, 41, 165, 165, 165, 351, 351, 351, 366, 366, 438, 438, 438, 814], "M": [103, 133, 141, 141, 206, 283, 283, 337, 337, 378, 408, 408, 478, 620, 778], "X": [134, 134, 175, 175, 195, 266, 295, 295, 322, 322, 325, 498, 618, 618, 718]}, "dispersion_cm-1": {"(ζ, 0, 0)": {"ζ = 0": [0, 0, 0, 181, 181, 191, 273, 273, 294, 294, 294, 466, 616, 616, 746], "ζ = 1/8*": [54, 54, 77, 182, 182, 201, 277, 277, 297, 297, 299, 470, 615, 615, 741], "ζ = 1/4*": [97, 97, 142, 182, 182, 227, 287, 287, 307, 307, 310, 481, 615, 615, 730], "ζ = 3/8*": [124, 124, 178, 178, 182, 254, 293, 293, 318, 318, 321, 493, 617, 617, 721], "ζ = 1/2": [134, 134, 175, 175, 195, 266, 295, 295, 322, 322, 325, 498, 618, 618, 718]}, "(ζ, ζ, 0)": {"ζ = 0": [0, 0, 0, 181, 181, 191, 273, 273, 294, 294, 294, 466, 616, 616, 746], "ζ = 1/8*": [59, 74, 115, 183, 193, 193, 275, 281, 293, 301, 315, 475, 597, 615, 751], "ζ = 1/4": [103, 120, 161, 189, 203, 229, 261, 301, 317, 326, 357, 485, 539, 618, 764], "ζ = 3/8*": [123, 132, 149, 161, 200, 271, 272, 324, 331, 364, 392, 456, 483, 620, 774], "ζ = 1/2": [103, 133, 141, 141, 206, 283, 283, 337, 337, 378, 408, 408, 478, 620, 778]}, "(ζ, ζ, ζ)": {"ζ = 0": [0, 0, 0, 181, 181, 191, 273, 273, 294, 294, 294, 466, 616, 616, 746], "ζ = 1/8*": [77, 77, 138, 189, 194, 194, 276, 279, 279, 323, 323, 477, 597, 597, 761], "ζ = 1/4*": [125, 125, 145, 202, 202, 218, 272, 298, 298, 381, 381, 479, 539, 539, 788], "ζ = 3/8*": [125, 133, 133, 151, 161, 161, 330, 330, 333, 417, 417, 444, 444, 453, 807], "ζ = 1/2": [41, 41, 41, 165, 165, 165, 351, 351, 351, 366, 366, 438, 438, 438, 814]}}, "density_of_states": {"bin_width_cm-1": 50, "percent_of_modes": [0, 2, 15, 12, 10, 11, 13, 7, 4, 8, 2, 4, 3, 0, 1, 5, 1]}, "mean_frequency_cm-1": 332, "mean_frequency_by_element_cm-1": {"Sr": 155, "Ge": 273, "O": 411}, "debye_temperature_of_the_mean_frequency_K": 637, "widest_gap_cm-1": 98, "branch_groups": [{"branches": 14, "range_cm-1": [0, 620], "kinetic_energy_percent": {"O": 57, "Sr": 21, "Ge": 21}}, {"branches": 1, "range_cm-1": [718, 814], "kinetic_energy_percent": {"O": 96}}], "zero_point_energy_meV_per_atom": 61.7, "vibrational_free_energy_meV_per_atom": {"50 K": 62, "100 K": 60, "200 K": 51, "298 K": 35, "600 K": -54, "1000 K": -227}, "vibrational_entropy_J_per_K_mol_atoms": {"50 K": 0.8, "100 K": 4.3, "200 K": 12.8, "298 K": 20.0, "600 K": 35.3, "1000 K": 47.5}, "isochoric_heat_capacity_J_per_K_mol_atoms": {"50 K": 2.4, "100 K": 8.3, "200 K": 16.1, "298 K": 19.8, "600 K": 23.4, "1000 K": 24.3}, "isochoric_specific_heat_at_298_K_J_per_g_K": 0.475, "mean_on_site_force_constant_N_per_m": {"Sr": 140, "Ge": 368, "O": 190}, "rms_displacement_along_one_axis_at_298_K_Å": {"Sr": 0.067, "Ge": 0.05, "O": 0.082}, "rms_displacement_along_one_axis_at_0_K_Å": {"Sr": 0.037, "Ge": 0.032, "O": 0.057}}, "ground_state": {"method": "r²SCAN", "program": "dft", "energy_above_hull_meV_per_atom": 84, "magnetic_order": "none"}, "notes_on_the_results": {"notes": ["The zone's boundary is listed only where a wave doubles the cell. The softest mode there has 100% of its kinetic energy on O. O moves furthest.", "The remaining notes are on the crystal's structure and ground state.", "The crystal lies 84 meV per atom above another structure of this formula, a measured one (COD 1530475) in space group P-1.", "At its size, the gap in r²SCAN is typically 20 to 40% too narrow, by our tests, and can be under half the real one."]}, "run_times": {"this_property": ["r²SCAN single point, 5 runs (5 atoms, 1,024 k-points): 6 to 24 s each on 4 vCPUs (AMD EPYC), summing to 93 s.", "r²SCAN single point, 11 runs: from 12 s (10 atoms, 512 k-points) to 31 s (20 atoms, 256 k-points) on 16 vCPUs (AMD EPYC), summing to 3.7 min.", "r²SCAN DFPT permittivity and Born charges with their ground state (5 atoms, 256 k-points, 256-point k-mesh for the density and further k-points of its own for the field's response): 20 s on 4 vCPUs (Intel Xeon 6975P-C).", "phonopy, phonon spectrum and thermal properties from given force constants (5 atoms): 2 s on 4 vCPUs (Intel Xeon).", "phonopy, phonon density of states from given force constants (5 atoms): 2 s on 4 vCPUs (Intel Xeon).", "phonopy, phonon dispersion from given force constants (5 atoms): 2 s on 4 vCPUs (Intel Xeon).", "Together these used 67 vCPU-minutes."]}}